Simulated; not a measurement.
{"formula": "ZnF2", "space_group": "Pbcn", "property": "band gap under pressure", "method": {"name": "r²SCAN, from cells of slightly less and more volume with the shape and atoms relaxed, at 0 K", "program": "dft", "known_error": "In our tests of r²SCAN on nine mostly stiff crystals without moments, the gap's dE/d ln V was on average 1.0 eV from the measured one and its dE/dP 7 meV per GPa, though a soft crystal's error per GPa can be many times that."}, "notes": ["The remaining notes are on the crystal's structure and ground state.", "The gap of a halide in r²SCAN is typically 25 to 35% too narrow, by our tests."], "values": {"gap_slope_with_pressure_meV_per_GPa": 14.6, "gap_slope_with_log_volume_eV": -1.61, "least_direct_gap_slope_with_log_volume_eV": -1.56, "hydrostatic_bulk_modulus_GPa": 110}, "measured": ["Measured on ZnF2 (rutile, P42/mnm): bulk modulus 109.57 GPa (298 K, isothermal, Hill average of single-crystal constants, ultrasonic pulse).", "Measured on ZnF2 (P42/mnm): bulk modulus 105 GPa."], "structure": {"cell": {"a": 4.675, "b": 5.659, "c": 5.138}, "sites": [["Zn", "4c", 0, 0.162, 0.25], ["F", "8d", 0.2315, 0.1121, 0.5804]], "relaxed_in": "r²SCAN", "starting_structure": "a calculated one from the Materials Project"}, "ground_state": {"method": "r²SCAN", "program": "dft", "energy_above_hull_meV_per_atom": 0, "band_gap_eV": 4.43, "magnetic_order": "none"}, "notes_on_the_results": {"notes": ["With 2% less and more volume (steps of 0.02 in ln V), and the shape and atoms relaxed, the pressure changes by +2.29 and −2.11 GPa, which is a bulk modulus of 110 GPa. Each 1% of volume changes a by 0.38%, b by 0.35% and c by 0.27%.", "The r²SCAN gap changes by +32 meV when squeezed and by −32 meV when stretched, so dE/d ln V is −1.61 eV and dE/dP is 14.6 meV per GPa.", "The least direct gap changes by +31 meV when squeezed and by −31 meV when stretched, so its dE/d ln V is −1.56 eV and its dE/dP is 14.2 meV per GPa."]}, "run_times": {"this_property": ["r²SCAN relaxation in a fixed cell, 6 runs (12 atoms, 300 k-points): from 5 s (1 step) to 12 s (4 steps) on 16 vCPUs, summing to 53 s.", "r²SCAN single point with band energies, 3 runs (12 atoms, 72 k-points): from 24 s (bands at 67 k-points) to 24 s (bands at 74 k-points) on 4 vCPUs (AMD EPYC), summing to 72 s.", "Together these used 19 vCPU-minutes."]}}